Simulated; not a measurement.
{"material": "amorphous In₄₇Zn₂₇Zr₁₆Ga₁₀ oxide", "nominal_atomic_percent": {"Ga": 4.09, "In": 19.22, "O": 59.1, "Zn": 11.04, "Zr": 6.54}, "how_its_cells_were_made": "The learned potential PET-MAD-S 1.6 cooled 6 melts of about 100 atoms (starting temperature 3100 to 3600 K) at 69 to 240 K/ps, with its pressure corrected to DFT's, to 45% of their starting temperature, and then to 300 K in a few ps. VASP, in r²SCAN+rVV10 without spin, then relaxed each glass's atoms and volume at 0 K. Springs kept the hot anions from pairing. So fast a quench leaves more disorder than a real glass has, and the composition may really crystallise or unmix.", "cells": 6, "density": {"method": "The volume that VASP's r²SCAN+rVV10 gave after the learned potential's quench.", "known_error": "It was 4% from the measured density (root mean square) in 45 oxide glasses and dense films.", "g_per_cm3": 6.18}, "thermal_conductivity": {"method": "Calculated by the harmonic theory of Allen and Feldman, in r²SCAN+rVV10 without spin, by our plane-wave PAW DFT code. That relaxed each cell's atoms again at its volume, to 0.003 eV/Å, and found its force constants by perturbation theory, at 500 eV and Γ. They were interpolated to 4×4×4 wavevectors, with the long-ranged forces of the Born charges. A mode's diffusivity sums its couplings to the others by the heat flux, and we gave that sum's delta function a Gaussian's standard deviation of 0.96 to 1 meV, which is four spacings of the lower half of the modes. The modes have Bose–Einstein statistics, and the structure is frozen at every temperature. Anharmonicity, the long free paths of sound waves, any electrons' heat and a film's interfaces are left out.", "known_error": "It usually reads low, and it failed its check on films. For about 55 bulk oxide glasses at room temperature, it gave a median 0.8 of the measured value, and 0.65 to 1.1 for eight in ten. About a quarter of those were measured as diffusivities, which we multiplied by our own heat capacities. For 19 oxide and nitride films the median was 0.8 too, but that range was 0.5 to 1.6, and it predicted the changes between one laboratory's films no better than assuming none. In–Zn and In–Ga–Zn oxides read 0.45 to 0.75, and no oxide of Hf or Zr could be checked. Other temperatures are nearly unchecked, and the cold values can be much lower still, as Si₃N₄'s was at 100 K.", "numerical_tests": "In tests on three to fourteen oxide cells each, other k-points, a higher cutoff or HSE06 moved the value at 300 K by under 2%. Twice the atoms moved Al₂O₃'s by 2%, and SiO₂'s by −1 ± 8%. VASP's force constants, with our own sum, agreed within 3% in two cells.", "at_300_k_w_per_m_k": 0.827, "its_standard_error_over_the_cells": 0.02, "by_cell_at_300_k_w_per_m_k": {"1": 0.888, "2": 0.82, "3": 0.806, "4": 0.86, "5": 0.804, "6": 0.782}, "thermal_diffusivity_at_300_k_mm2_per_s": 0.323, "by_temperature_w_per_m_k": {"100 K": 0.46, "150 K": 0.608, "200 K": 0.71, "250 K": 0.779, "300 K": 0.827, "400 K": 0.884, "500 K": 0.915, "600 K": 0.933}}, "minimum_thermal_conductivity": {"method": "Cahill and Pohl's formula, for comparison, with the speeds of sound from Voigt's averages of VASP's r²SCAN+rVV10 elastic constants. For those a learned potential proposed how the ions follow a strain.", "known_error": "For about 75 oxides and nitrides, the value at 300 K was a median 1.0 times the measured one, and 0.7 to 1.6 for eight in ten. Such cells' Young's moduli average about a fifth under the measured ones, so the speeds are probably a tenth low.", "longitudinal_and_transverse_speeds_km_per_s": [5.23, 2.63], "at_300_k_w_per_m_k": 0.95, "at_high_temperature_w_per_m_k": 1.1}, "thermodynamics": {"method": "Our harmonic sums over the same r²SCAN+rVV10 modes of our DFT code, at constant volume.", "known_error": "They weren't checked against measurements. They leave out anharmonicity, expansion, the glass transition and the configurational entropy.", "heat_capacity_j_per_g_k": {"100 K": 0.187, "150 K": 0.272, "200 K": 0.336, "250 K": 0.382, "300 K": 0.414, "400 K": 0.455, "500 K": 0.477, "600 K": 0.491}, "vibrational_entropy_at_300_k_j_per_k_and_mole_of_atoms": 22.0, "zero_point_energy_mev_per_atom": 61.3}, "vibrations": {"method": "Our sums over the same harmonic r²SCAN+rVV10 modes and Allen–Feldman diffusivities of our DFT code, with the cells pooled. A participation ratio is 1 where all atoms share a mode's energy equally.", "known_error": "They weren't checked against measurements. In four cells of various glasses, VASP's wavenumbers agreed within about 5 cm⁻¹ (root mean square). So small a cell describes the lowest band poorly, and overstates a localised mode's participation ratio.", "columns": ["per cent of the modes", "their mean diffusivity in mm²/s", "per cent of the conductivity at 300 K", "their mean participation ratio at Γ", "per cent of the infrared intensity at Γ, by the Born charges of every cell"], "by_wavenumber_per_cm": {"0 to 50": [1.8, 0.828, 6.0, 0.19, 0.3], "50 to 100": [9.5, 0.463, 17.0, 0.28, 1.3], "100 to 150": [12.1, 0.408, 18.7, 0.33, 2.2], "150 to 200": [9.9, 0.384, 14.1, 0.37, 4.2], "200 to 250": [8.8, 0.305, 9.6, 0.39, 6.3], "250 to 300": [7.8, 0.231, 6.2, 0.36, 9.0], "300 to 350": [6.8, 0.222, 4.9, 0.31, 11.3], "350 to 400": [6.5, 0.246, 4.8, 0.27, 14.4], "400 to 450": [6.9, 0.254, 4.9, 0.28, 16.2], "450 to 500": [6.8, 0.254, 4.5, 0.28, 13.7], "500 to 550": [6.0, 0.24, 3.4, 0.25, 7.2], "550 to 600": [5.8, 0.217, 2.7, 0.23, 5.3], "600 to 650": [4.7, 0.205, 1.9, 0.18, 3.9], "650 to 700": [3.5, 0.163, 1.0, 0.13, 2.7], "700 to 750": [2.4, 0.085, 0.3, 0.08, 1.8], "750 to 800": [0.4, 0.027, 0.0, 0.04, 0.3], "800 to 850": [0.2, 0.009, 0.0, 0.04, 0.1]}}, "dielectric_response": {"method": "Perturbation theory in r²SCAN+rVV10 by our DFT code, on a shifted 2×2×2 mesh, with the ions' part from the harmonic modes at Γ. One soft mode can dominate that part in a cell, so these are medians over every cell.", "known_error": "These weren't themselves checked against measurements. In 356 oxide cells both constants were a median 2% above those of a method in VASP, whose static constant erred by about 25% against measured oxides. That one was 1.6 to 1.8 times too high for five of nine films with much La or Zr, and only 0.4 to 0.6 of the four highest measured constants, those of Nb₂O₅, SrTa₂O₆, LaLuO₃ and a bismuth borate.", "electronic_dielectric_constant": 4.32, "static_dielectric_constant": 16.5, "mean_born_charges_e": {"Ga": 2.93, "In": 3.29, "O": -2.22, "Zn": 2.18, "Zr": 4.96}}, "notes_on_the_results": {"remarks": ["2 of the 6 melts showed Bragg peaks at first, and ended amorphous only when cooled again, faster."]}, "run_times": ["r²SCAN+rVV10 relaxation, perturbation theory with a field and Allen–Feldman sums in our DFT code, 6 runs (98 to 103 atoms): 567 to 739 s each on 16 vCPUs (AMD EPYC)."]}